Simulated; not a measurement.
{"material": "TiAl(101) on Si₃N₄(0001) (β-silicon nitride structure)", "family": "metal films on ceramics with which they would react", "design": {"metal": "TiAl(101)", "substrate": "Si3N4(0001)"}, "interface": "TiAl(101) on Si₃N₄(0001) (β-silicon nitride structure)", "metal_structure": "L1₀", "model": "A clean film on a clean face, at 0 K. It is strained to a common cell with at least six of its atoms to a layer, and never to a smaller one or a multiple of that, even where the two lattices match, so it usually meets the face at many different sites. The work of adhesion is the work to part them, or twice the metal's surface energy if that is less. The contact angle follows from it by the Young–Dupré equation.", "method": "r²SCAN+rVV10 with PAW at 450 eV, in the DFT code. The learned potential PET-MAD searched for the face's reconstruction and the film's placing, and DFT relaxed the lowest that it found, with the ceramic's lower half held and the film's outer layers rigid. There is no dipole correction. Each material's crystal and surface energy, and an insulator's band edges, were calculated once beforehand, and aren't among this design's timed runs.", "check_against_measurements": {"summary": "This method failed its check. On 45 pairs that would react, changes in the work of adhesion were 1.3 J/m² from those of liquid drops, mostly read at second hand, where 0.45 was allowed and predicting none gives 0.94. Under half of the large changes had the right sign. The drops' works were divided by 0.78, for temperature. A real drop lies on the products of its reaction, while this film lies on the unreacted crystal. The angle was not scored, and the height and any barrier are unchecked.", "properties": {}}, "warnings": ["The film is perfectly ordered, and none of its elements is let gather at a face. Its contact angle is only formal."], "work_of_adhesion_J_per_m2": 3.09, "work_to_part_J_per_m2": 3.09, "work_to_part_before_sides_relax_J_per_m2": 4.28, "work_to_part_by_PET_MAD_J_per_m2": 2.61, "given_back_as_sides_relax_J_per_m2": {"film": 0.22, "ceramic": 0.96}, "contact_angle_degrees": 59, "metal_surface_energy_J_per_m2": 2.05, "ceramic_surface_energy_mean_of_both_faces_J_per_m2": 3.14, "first_layer_above_highest_ceramic_atom_angstrom": 1.84, "first_layer_to_nearest_ceramic_atom": {"Al–Si": {"least_angstrom": 2.41, "mean_angstrom": 2.74, "film_atoms": 7, "film_atoms_near_the_least": 4, "near_means_within_angstrom": 0.35}, "Al–N": {"least_angstrom": 1.98, "mean_angstrom": 2.44, "film_atoms": 7, "film_atoms_near_the_least": 4, "near_means_within_angstrom": 0.35}, "Ti–Si": {"least_angstrom": 2.41, "mean_angstrom": 2.72, "film_atoms": 7, "film_atoms_near_the_least": 4, "near_means_within_angstrom": 0.35}, "Ti–N": {"least_angstrom": 1.96, "mean_angstrom": 2.33, "film_atoms": 7, "film_atoms_near_the_least": 4, "near_means_within_angstrom": 0.35}}, "in_the_top_angstrom_of_a_cell_of_the_bare_face": "4 N and 3 Si", "area_angstrom2": 99.9, "film_principal_strains": [0.023, 0.008], "angle_as_laid_between_film_shortest_in_plane_bond_and_face_shortest_repeat_degrees": 19.1, "k_mesh": [4, 2, 1], "electron_barrier_with_HSE06_edges_eV": 3.57, "ceramic_HSE06_gap_on_its_mesh_eV": 5.77, "barrier_range_over_the_middle_atoms_eV": 0.81, "barrier_definition": "The bulk's HSE06 conduction edge, lined up on the electrostatic potential at the slab's middle atoms, less the slab's r²SCAN+rVV10 Fermi level. The range is the span of those atoms' line-ups. That span is between single sites of a thin, relaxed slab, and isn't the mean's error. In 173 test designs the innermost atoms alone moved the mean by at most about 0.25 eV.", "bulk_HSE06_and_r2SCAN_edges_seconds_on_16_CPUs": 40, "crystals": ["TiAl is indexed in P4/mmm, with a = 2.806 Å, c = 4.057 Å, as DFT relaxed it. It started from the Materials Project's entry mp-1953, which PET-MAD relaxed first."], "structure_relaxed_by_PET_MAD": {"cell_angstrom": [[7.595, 0.0, 0.0], [-0.0, 13.155, 0.0], [0.0, 0.0, 27.6]], "elements": ["Si", "Si", "Si", "Si", "Si", "Si", "N", "N", "N", "N", "N", "N", "N", "N", "Si", "Si", "Si", "Si", "Si", "Si", "N", "N", "N", "N", "N", "N", "N", "N", "Si", "Si", "Si", "Si", "Si", "Si", "N", "N", "N", "N", "N", "N", "N", "N", "Si", "Si", "Si", "Si", "Si", "Si", "N", "N", "N", "N", "N", "N", "N", "N", "Si", "Si", "Si", "Si", "Si", "Si", "N", "N", "N", "N", "N", "N", "N", "N", "Si", "Si", "Si", "Si", "Si", "Si", "N", "N", "N", "N", "N", "N", "N", "N", "Ti", "Ti", "Ti", "Ti", "Ti", "Ti", "Ti", "Al", "Al", "Al", "Al", "Al", "Al", "Al", "Ti", "Ti", "Ti", "Ti", "Ti", "Ti", "Ti", "Al", "Al", "Al", "Al", "Al", "Al", "Al", "Ti", "Ti", "Ti", "Ti", "Ti", "Ti", "Ti", "Al", "Al", "Al", "Al", "Al", "Al", "Al", "Ti", "Ti", "Ti", "Ti", "Ti", "Ti", "Ti", "Al", "Al", "Al", "Al", "Al", "Al", "Al"], "positions_angstrom": [[5.374, 4.94, 6.086], [1.577, 11.517, 6.086], [7.376, 2.885, 6.134], [3.579, 9.463, 6.134], [3.218, 6.413, 6.392], [7.016, 12.99, 6.392], [1.299, 0.071, 6.286], [5.097, 6.649, 6.286], [6.45, 1.471, 6.015], [2.652, 8.049, 6.015], [3.501, 4.756, 5.941], [7.298, 11.334, 5.941], [6.804, 4.268, 5.5], [3.006, 10.845, 5.5], [5.332, 1.457, 7.413], [1.534, 8.035, 7.413], [3.554, 3.791, 7.425], [7.352, 10.368, 7.425], [2.172, 1.129, 7.339], [5.97, 7.707, 7.339], [1.731, 6.329, 7.454], [5.529, 12.906, 7.454], [5.205, 4.229, 7.655], [1.408, 10.807, 7.655], [1.021, 2.484, 7.339], [4.819, 9.061, 7.339], [3.681, 2.038, 7.194], [7.478, 8.616, 7.194], [6.004, 5.059, 8.875], [2.207, 11.636, 8.875], [0.212, 2.671, 8.875], [4.01, 9.248, 8.875], [1.379, 5.426, 8.875], [5.176, 12.003, 8.875], [2.391, 0.204, 8.875], [6.189, 6.781, 8.875], [6.223, 1.969, 8.875], [2.426, 8.546, 8.875], [2.779, 4.405, 8.875], [6.576, 10.982, 8.875], [0.0, 4.385, 8.875], [3.798, 10.962, 8.875], [5.428, 1.494, 10.329], [1.583, 8.079, 10.29], [3.651, 3.939, 10.302], [7.402, 10.5, 10.293], [2.463, 1.174, 10.291], [6.209, 7.747, 10.312], [1.424, 6.358, 10.356], [5.162, 12.934, 10.354], [5.237, 4.617, 10.362], [1.367, 11.238, 10.391], [1.058, 2.187, 10.312], [4.786, 8.747, 10.345], [3.845, 2.213, 10.302], [0.0, 8.773, 10.275], [6.116, 5.051, 11.78], [2.121, 11.69, 11.882], [0.296, 2.65, 11.833], [3.963, 9.245, 11.834], [1.475, 5.453, 11.855], [5.129, 11.99, 11.828], [2.462, 0.222, 11.727], [6.207, 6.777, 11.742], [6.323, 1.919, 11.758], [2.376, 8.594, 11.719], [2.876, 4.446, 11.787], [6.482, 10.93, 11.679], [0.116, 4.383, 11.874], [3.723, 10.963, 11.981], [5.541, 1.458, 13.224], [1.546, 8.179, 13.156], [3.762, 3.924, 13.163], [-0.38, 10.501, 13.162], [2.546, 1.175, 13.143], [6.148, 7.664, 13.206], [1.46, 6.444, 13.308], [5.278, 12.889, 13.318], [5.352, 4.53, 13.2], [1.159, 11.373, 13.357], [1.135, 2.164, 13.29], [4.728, 8.682, 13.311], [3.938, 2.194, 13.178], [-0.09, 8.78, 13.221], [5.917, 4.145, 15.035], [8.099, 6.016, 15.079], [10.405, 7.806, 15.208], [6.858, 11.861, 15.187], [12.439, 9.818, 15.03], [9.076, 13.527, 15.239], [11.364, 15.454, 15.351], [10.775, 4.996, 15.364], [13.071, 6.856, 15.423], [7.657, 8.823, 15.338], [11.792, 12.646, 15.0], [9.693, 10.683, 15.003], [6.494, 14.596, 15.462], [8.609, 3.164, 15.012], [11.363, 6.653, 17.523], [5.908, 8.577, 17.463], [8.08, 10.472, 17.437], [12.41, 14.12, 17.518], [10.229, 12.293, 17.452], [7.025, 2.927, 17.528], [9.193, 4.764, 17.474], [11.934, 3.851, 17.528], [6.516, 5.704, 17.502], [8.643, 7.579, 17.484], [12.933, 11.355, 17.45], [10.791, 9.49, 17.44], [7.536, 13.239, 17.535], [9.68, 15.107, 17.492], [12.406, 5.431, 19.792], [6.981, 7.31, 19.792], [9.151, 9.19, 19.792], [5.896, 12.948, 19.792], [11.321, 11.069, 19.792], [8.066, 14.828, 19.792], [10.236, 3.552, 19.792], [12.949, 2.612, 19.792], [7.524, 4.491, 19.792], [9.694, 6.371, 19.792], [6.439, 10.129, 19.792], [11.864, 8.25, 19.792], [8.609, 12.009, 19.792], [10.779, 13.888, 19.792], [5.865, 4.215, 22.1], [8.035, 6.094, 22.1], [10.205, 7.973, 22.1], [6.95, 11.732, 22.1], [12.375, 9.853, 22.1], [9.12, 13.611, 22.1], [11.29, 15.49, 22.1], [10.747, 5.154, 22.1], [12.917, 7.034, 22.1], [7.492, 8.913, 22.1], [11.832, 12.672, 22.1], [9.662, 10.792, 22.1], [6.407, 14.551, 22.1], [8.577, 3.275, 22.1]]}, "structure_relaxed_by_DFT": {"cell_angstrom": [[7.595, 0.0, 0.0], [-0.0, 13.155, 0.0], [0.0, 0.0, 27.6]], "elements": ["Si", "Si", "Si", "Si", "Si", "Si", "N", "N", "N", "N", "N", "N", "N", "N", "Si", "Si", "Si", "Si", "Si", "Si", "N", "N", "N", "N", "N", "N", "N", "N", "Si", "Si", "Si", "Si", "Si", "Si", "N", "N", "N", "N", "N", "N", "N", "N", "Si", "Si", "Si", "Si", "Si", "Si", "N", "N", "N", "N", "N", "N", "N", "N", "Si", "Si", "Si", "Si", "Si", "Si", "N", "N", "N", "N", "N", "N", "N", "N", "Si", "Si", "Si", "Si", "Si", "Si", "N", "N", "N", "N", "N", "N", "N", "N", "Ti", "Ti", "Ti", "Ti", "Ti", "Ti", "Ti", "Al", "Al", "Al", "Al", "Al", "Al", "Al", "Ti", "Ti", "Ti", "Ti", "Ti", "Ti", "Ti", "Al", "Al", "Al", "Al", "Al", "Al", "Al", "Ti", "Ti", "Ti", "Ti", "Ti", "Ti", "Ti", "Al", "Al", "Al", "Al", "Al", "Al", "Al", "Ti", "Ti", "Ti", "Ti", "Ti", "Ti", "Ti", "Al", "Al", "Al", "Al", "Al", "Al", "Al"], "positions_angstrom": [[5.374, 4.94, 6.086], [1.577, 11.517, 6.086], [7.376, 2.885, 6.134], [3.579, 9.463, 6.134], [3.218, 6.413, 6.392], [7.016, 12.99, 6.392], [1.299, 0.071, 6.286], [5.097, 6.649, 6.286], [6.45, 1.471, 6.015], [2.652, 8.049, 6.015], [3.501, 4.756, 5.941], [7.298, 11.334, 5.941], [6.804, 4.268, 5.5], [3.006, 10.845, 5.5], [5.332, 1.457, 7.413], [1.534, 8.035, 7.413], [3.554, 3.791, 7.425], [7.352, 10.368, 7.425], [2.172, 1.129, 7.339], [5.97, 7.707, 7.339], [1.731, 6.329, 7.454], [5.529, 12.906, 7.454], [5.205, 4.229, 7.655], [1.408, 10.807, 7.655], [1.021, 2.484, 7.339], [4.819, 9.061, 7.339], [3.681, 2.038, 7.194], [7.478, 8.616, 7.194], [6.004, 5.059, 8.875], [2.207, 11.636, 8.875], [0.212, 2.671, 8.875], [4.01, 9.248, 8.875], [1.379, 5.426, 8.875], [5.176, 12.003, 8.875], [2.391, 0.204, 8.875], [6.189, 6.781, 8.875], [6.223, 1.969, 8.875], [2.426, 8.546, 8.875], [2.779, 4.405, 8.875], [6.576, 10.982, 8.875], [0.0, 4.385, 8.875], [3.798, 10.962, 8.875], [5.429, 1.496, 10.332], [1.581, 8.081, 10.294], [3.651, 3.939, 10.308], [7.401, 10.499, 10.294], [2.461, 1.174, 10.298], [6.204, 7.743, 10.317], [1.421, 6.362, 10.348], [5.161, 12.937, 10.346], [5.24, 4.608, 10.355], [1.365, 11.235, 10.383], [1.057, 2.184, 10.31], [4.786, 8.747, 10.343], [3.845, 2.21, 10.302], [-0.004, 8.771, 10.279], [6.122, 5.036, 11.776], [2.124, 11.685, 11.877], [0.295, 2.653, 11.832], [3.957, 9.256, 11.829], [1.475, 5.452, 11.85], [5.121, 11.988, 11.824], [2.45, 0.223, 11.731], [6.209, 6.766, 11.739], [6.329, 1.906, 11.757], [2.365, 8.614, 11.713], [2.883, 4.454, 11.786], [6.484, 10.934, 11.677], [0.123, 4.379, 11.845], [3.72, 10.968, 11.942], [5.534, 1.46, 13.229], [1.553, 8.178, 13.161], [3.763, 3.944, 13.186], [-0.394, 10.5, 13.168], [2.539, 1.164, 13.164], [6.116, 7.646, 13.213], [1.455, 6.443, 13.292], [5.239, 12.892, 13.306], [5.386, 4.463, 13.181], [1.18, 11.334, 13.343], [1.14, 2.189, 13.289], [4.722, 8.699, 13.287], [3.925, 2.196, 13.166], [-0.096, 8.767, 13.24], [5.961, 4.158, 15.033], [8.111, 6.003, 15.073], [10.432, 7.807, 15.166], [6.848, 11.849, 15.156], [12.431, 9.797, 15.043], [9.056, 13.52, 15.205], [11.41, 15.426, 15.327], [10.794, 4.984, 15.364], [13.1, 6.856, 15.413], [7.625, 8.846, 15.314], [11.781, 12.604, 14.979], [9.695, 10.671, 14.982], [6.505, 14.582, 15.437], [8.637, 3.146, 15.02], [11.345, 6.671, 17.493], [5.908, 8.572, 17.449], [8.075, 10.479, 17.399], [12.416, 14.121, 17.486], [10.218, 12.304, 17.408], [7.034, 2.939, 17.492], [9.191, 4.774, 17.449], [11.924, 3.859, 17.498], [6.51, 5.709, 17.473], [8.646, 7.611, 17.442], [12.922, 11.363, 17.424], [10.778, 9.496, 17.405], [7.522, 13.253, 17.504], [9.677, 15.109, 17.462], [12.389, 5.455, 19.749], [6.964, 7.334, 19.749], [9.134, 9.213, 19.749], [5.879, 12.972, 19.749], [11.304, 11.092, 19.749], [8.049, 14.851, 19.749], [10.219, 3.575, 19.749], [12.931, 2.636, 19.749], [7.506, 4.515, 19.749], [9.676, 6.394, 19.749], [6.421, 10.153, 19.749], [11.846, 8.274, 19.749], [8.591, 12.032, 19.749], [10.761, 13.911, 19.749], [5.847, 4.238, 22.057], [8.017, 6.118, 22.057], [10.187, 7.997, 22.057], [6.932, 11.755, 22.057], [12.357, 9.876, 22.057], [9.102, 13.635, 22.057], [11.272, 15.514, 22.057], [10.73, 5.178, 22.057], [12.9, 7.057, 22.057], [7.474, 8.936, 22.057], [11.814, 12.695, 22.057], [9.644, 10.816, 22.057], [6.39, 14.574, 22.057], [8.56, 3.299, 22.057]]}, "notes_on_the_results": {"warnings": ["Relaxed from where they part, the two sides would give 3.26 J/m². The work to part is less, since a side lies lower when it's relaxed as it was first made.", "By PET-MAD's energies of known phases, these two would react, by 0.42 eV an atom. This is their contact before any new phase has grown."]}, "run_times": ["search of a film's placings with PET-MAD (140 atoms): 225 s on 16 vCPUs (AMD EPYC).", "r²SCAN+rVV10 relaxation of a slab, 5 runs (56 to 140 atoms): 143 to 779 s each on 16 vCPUs (Intel Xeon).", "r²SCAN+rVV10 levels of a slab (140 atoms): 111 s on 16 vCPUs (Intel Xeon)."]}